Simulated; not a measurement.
{"title": "A matched pair for the selective deposition of HfO₂: HfCl₄, with no inhibitor, on Cu(111) and on HfO₂", "precursor": "HfCl₄ [hafnium tetrachloride]", "series": ["Selective deposition: each precursor, with no inhibitor, on two surfaces. The first is bare Cu(111), and the second is amorphous HfO₂ with 6.7 OH per nm²", "Selective deposition: HfCl₄ [hafnium tetrachloride], with no inhibitor, on two surfaces. The first is bare Cu(111), and the second is each member in turn"], "method": "Plane-wave PAW DFT, on periodic slabs. Learned potentials quenched any glass and proposed the poses and paths, and r²SCAN+rVV10 refined the lowest, so it gives the structures, bond lengths and charges. The other functionals' energies are single points on those structures, with hybrids only where the slab has a gap. A lower pose or path may exist, and only a few sorts of first reaction were searched.", "known_errors": "Such calculations failed our test of whether they predict a measured selectivity. A kinetic rule, which we fixed beforehand, turned their energies into a call of growth on one surface, on the other, or with no selectivity. It was right for 22 of 50 published cases (44%), where always saying “no selectivity” is right for 25. Of the 25 selective cases it got 6 and had 3 backwards, and it called 9 of the other 25 selective. Where all the functionals agreed it was right for 19 of 38. On 24 further cases it got 11, as does that same guess. This tests the slabs, the energies and that rule together, and says nothing of any one energy's accuracy. The simpler comparisons of rates that are given here weren't tested themselves, and neither they nor the methods' agreement should be read as a forecast of whether or where a film grows. Each surface is one small, ideal patch, which is taken to stay as it is. A rate is that of the most reactive site that was found, however scarce, so a face with few such sites can seem as reactive as one with many. Steps, grain boundaries, dirt, later reactions, the precursor's decomposition in the gas and the growth of nuclei are left out, so a ratio of first steps' rates isn't a film's selectivity. This method's transition states missed our check against measurements: r²SCAN+rVV10 put 18 of 19, mostly of small molecules on silicon and metals, lower against the gas than experiments do, and was off by 0.38 eV on average (76% of their mean size, or 3.7 decades in a rate at 250 °C), and rev-vdW-DF2 by 0.30 eV (59%). A second check judged r²SCAN+rVV10's mean errors by pass marks that we fixed beforehand. Its measurements are mostly of small molecules, and its desorptions mostly of weakly bound ones, near 200 K. The 55 free-energy barriers to desorption from metals were 22% off, mostly too high, which passes, but is no better than guessing one value for all (rev-vdW-DF2 was 30% off, mostly too low, and misses). Without Au and Ag r²SCAN+rVV10's error is 32%, which would miss. The 31 on bare oxides and graphite were 18% off, which passes (rev-vdW-DF2 was 29% off, and misses). The 20 prefactors of desorption were 1.5 decades off, mostly too high, which only just passes, but is no better than guessing one value for all. The 16 free-energy barriers to a first reaction on metals were 26% off, mostly too low, which misses (rev-vdW-DF2 was 26% off, mostly too low, and misses). The 14 free-energy barriers to a layer's decomposition on metals were 51% off, mostly too high, which misses, and is no better than guessing one value for all (rev-vdW-DF2 was 50% off, and misses). The worst was four times too high, in a perfect layer that left its fragments no free site, and 3 more layers gave no value. The 10 chances that a precursor reacts at a collision were 4.2 decades off, too high in 8, which misses, and is no better than guessing one value for all (rev-vdW-DF2 was 4.0 decades off, too high in 8, and misses). About half of those references are our estimates from the dose that saturates a face, whereas the calculation is for its best site. The 12 chances that H₂ or CH₄ reacts at a collision with a metal were 1.6 decades off, too high in 12, which passes (rev-vdW-DF2 was 1.0 decades off, too high in 10, and passes). The 43 full layers' densities were 27% off, which misses. On metals the outcome was right for 42 of 43 molecules that react on heating, and 18 of 27 that leave whole, which misses. Another 5 of its slowest cases hadn't ended. No rate was checked for a precursor of Mo, Ru or Hf, on a native oxide, or for any precursor on a layer.", "definitions": "Energies are electronic ones, in eV, with no zero-point term. A binding energy, a top and a reaction energy count from the surface and the molecule apart, and are negative where they lie lower. A reaction's top is its highest saddle, or what stands in for one, and its products may lie higher still. Its barrier is that top above the whole molecule's bound state, as it's given. No barrier was searched between that state and the gas or a path's start, so the desorption barrier is taken as the binding's size. A reaction's values are those of the site where its path was followed, and its product may lie lower at another. A table of the fastest reaction's rates takes each method's own fastest at each temperature. A star marks what is bound to the surface, and ·H a molecule or ligand that has taken up a hydrogen.", "rates": {"about": "Rates are by transition-state theory, from each named method's energies on r²SCAN+rVV10's structures, with a value for each temperature. The spread is the range of the methods' logarithms. rev-vdW-DF2 and optB88-vdW are close kin, so their agreement shows little. Gases are ideal, with their translation, rigid rotation, symmetry number and spin. Calculated vibrations are r²SCAN+rVV10's harmonic ones, of the whole molecule and of the surface's light atoms that it engages. A small imaginary one counts as real, and any under 50 cm⁻¹ is raised to that. Every site is taken to cover 0.2 nm², to match the calculated one, to ignore its neighbours and to trap each molecule that strikes it while it's empty. Desorption follows from that by detailed balance. “At once” marks a constant over kT/h, about 10¹³ s⁻¹, where this theory fails and no spread is given. A reaction's rate is how fast an unreacted site is converted for good, if that were its only reaction. A product can fall back until its by-product leaves, or until a further step uses it up, which is assumed to take a second. Only the time that a site spends unreacted is counted, so a rate can exceed that step's. The rate includes the wait for a molecule, so it can't exceed the collisions, and methods that all reach that limit may still differ on the barrier. Tunnelling, other conformers and a weakly bound molecule's free gliding are left out, so the spread isn't the whole error. These are single steps on an ideal face, and not rates of growth.", "celsius": [150, 250, 350], "pressures_Pa": {"precursor": 10}}, "surfaces": {"Cu(111)": {"is": "bare Cu(111)", "work_function_eV": {"r²SCAN+rVV10": 4.93}}, "HfO₂": {"is": "amorphous HfO₂ with 6.7 OH per nm²", "note": "This is one patch of 1.2 nm² of one glass, whose sites differ from each other and from other patches'.", "slab's_band_edges_from_the_vacuum_eV": {"r²SCAN+rVV10": {"highest_filled": -5.69, "lowest_empty": -1.4}, "HSE06-D3(BJ)": {"highest_filled": -6.39, "lowest_empty": -1.07}}}}, "precursor_on_the_clean_surfaces": {"Cu(111)": {"cell": "0.88 nm², 64 atoms before the gas, 4×4 k-points and 510 eV", "whole_molecule": {"held_by": "4 bonds between its Hf and the face's Cu and 3 bonds between its Cl and the face's Cu", "shortest_distances_Å": {"its Hf to the face's Cu": 2.51, "its Cl to the face's Cu": 2.43}, "its_most_stretched_bond": "Hf–Cl, by 8%", "bader_charge_of_the_bound_molecule_e": -0.3, "binding_energy_eV": {"r²SCAN+rVV10": -1.24, "rev-vdW-DF2": -0.72, "optB88-vdW": -0.78, "spread": "0.52 eV (42%)"}, "vibrations": "calculated", "desorption": {"log10_prefactor_per_second_at_250_C": 16.5, "log10_rate_constant_per_second": {"r²SCAN+rVV10": [3.0, 5.6, 7.4], "rev-vdW-DF2": [9.2, 10.6, 11.6], "optB88-vdW": [8.5, 10.1, 11.1], "spread": [6.2, 5.0, 4.2]}}}, "fastest_reaction_by_r²SCAN+rVV10_at_250_C": {"equation": "HfCl₄ → HfCl₃* + Cl*", "doubts": ["Some of these results are doubtful; see the notes after them."], "sort": "scission of its Hf–Cl bond", "lengths_at_its_top_Å": {"Hf–Cl, parting": 2.95}, "bader_charge_of_the_gas's_atoms_at_its_end_e": -0.21, "barrier_eV": {"r²SCAN+rVV10": 0.13, "rev-vdW-DF2": 0.08, "optB88-vdW": 0.08, "spread": "0.05 eV (38%)"}, "top_eV": {"r²SCAN+rVV10": -1.11, "rev-vdW-DF2": -0.64, "optB88-vdW": -0.7, "spread": "0.47 eV (42%)"}, "reaction_energy_eV": {"r²SCAN+rVV10": -1.19, "rev-vdW-DF2": -0.71, "optB88-vdW": -0.77, "spread": "0.48 eV (40%)"}, "vibrations": "calculated", "log10_prefactor_per_second_at_250_C": 12.8, "notes_on_the_results": {"doubts": ["By r²SCAN+rVV10 at 250 °C its product mostly falls back, so its rate rests on the assumed further step, and would be higher if that is quicker, as when its parts move apart on the metal or one of them desorbs."]}}, "log10_rate_of_the_fastest_reaction_per_site_per_second": {"r²SCAN+rVV10": [0.0, -1.4, -3.1], "rev-vdW-DF2": [-4.6, -6.1, -7.0], "optB88-vdW": [-3.9, -5.5, -6.5], "spread": [4.6, 4.7, 3.9]}}, "HfO₂": {"cell": "1.19 nm², 105 atoms before the gas, 1×1 k-points and 540 eV", "whole_molecule": {"held_by": "2 bonds between its Hf and the face's O, 1 bond between its Cl and the face's Hf and 2 hydrogen bonds between its Cl and the face's H", "shortest_distances_Å": {"its Hf to the face's O": 2.13, "its Cl to the face's Hf": 2.75, "its Cl to the face's H": 2.24}, "its_most_stretched_bond": "Hf–Cl, by 9%", "bader_charge_of_the_bound_molecule_e": -0.12, "binding_energy_eV": {"r²SCAN+rVV10": -2.85, "rev-vdW-DF2": -2.36, "optB88-vdW": -2.59, "HSE06-D3(BJ)": -3.03, "ωB97M-V": -3.01, "spread": "0.67 eV (24%)"}, "vibrations": "calculated", "desorption": {"log10_prefactor_per_second_at_250_C": 17.6, "log10_rate_constant_per_second": {"r²SCAN+rVV10": [-15.0, -8.7, -4.5], "rev-vdW-DF2": [-9.2, -4.1, -0.6], "optB88-vdW": [-11.9, -6.3, -2.5], "HSE06-D3(BJ)": [-17.2, -10.5, -6.0], "ωB97M-V": [-16.9, -10.3, -5.9], "spread": [8.0, 6.4, 5.4]}}}, "fastest_reaction_by_r²SCAN+rVV10_at_250_C": {"equation": "O–H* + HfCl₄ → O–HfCl₃* + HCl", "sort": "exchange of its Cl with the face's O–H", "lengths_at_its_top_Å": {"O–H, parting": 1.39, "H–Cl, forming": 1.43, "Hf–O, forming": 1.88}, "barrier_eV": {"r²SCAN+rVV10": 1.2, "rev-vdW-DF2": 1.05, "optB88-vdW": 1.1, "HSE06-D3(BJ)": 1.26, "ωB97M-V": 1.41, "spread": "0.36 eV (30%)"}, "top_eV": {"r²SCAN+rVV10": -1.64, "rev-vdW-DF2": -1.31, "optB88-vdW": -1.49, "HSE06-D3(BJ)": -1.77, "ωB97M-V": -1.6, "spread": "0.46 eV (28%)"}, "reaction_energy_with_the_by_product_in_the_gas_eV": {"r²SCAN+rVV10": -1.53, "rev-vdW-DF2": -1.23, "optB88-vdW": -1.38, "HSE06-D3(BJ)": -1.68, "ωB97M-V": -1.65, "spread": "0.45 eV (29%)"}, "desorption_barrier_of_the_by_product_eV": {"r²SCAN+rVV10": 0.39, "rev-vdW-DF2": 0.37, "optB88-vdW": 0.41, "HSE06-D3(BJ)": 0.42, "ωB97M-V": 0.34, "spread": "0.08 eV (21%)"}, "vibrations": "calculated", "log10_prefactor_per_second_at_250_C": 12.5}, "log10_rate_of_the_fastest_reaction_per_site_per_second": {"r²SCAN+rVV10": [-0.6, 1.9, 3.5], "rev-vdW-DF2": [1.3, 3.3, 4.0], "optB88-vdW": [0.7, 2.9, 3.9], "HSE06-D3(BJ)": [-1.3, 1.3, 3.1], "ωB97M-V": [-1.5, 0.0, 2.0], "spread": [2.8, 3.3, 2.0]}, "other_reactions": [{"equation": "HfCl₄ → HfCl₃* + Cl*", "r²SCAN+rVV10": {"top_eV": -2.27, "reaction_energy_eV": -2.65}, "notes_on_the_results": {"doubts": ["At 250 °C its product mostly falls back."]}}]}}, "comparison": {"about": "These are calculated steps on ideal slabs, and no forecast of whether or where a film grows, even where the methods agree. A rule that we built on such steps called 22 of 50 published cases of selective deposition rightly (44%), where always saying “no selectivity” gets 25. What follows comes from the same states as the rates above. The precursor's uptake is how often an empty site gains it for at least a second. Where the bound molecule stays that long, every collision is assumed to count, less any that a calculated saddle before that state turns back. Otherwise it's the collisions times the chance of its likeliest reaction that leaves its central atom there. It has a range where a product can fall back or carry that atom off, or where the whole molecule, if it ignored its neighbours, would fill most sites but leaves within a second, as the further step that uses that state up takes a second or no time. Where r²SCAN+rVV10 has a by-product leave within that second, its calculated exit is the further step, and gives no range.", "log10_of_the_precursor's_uptake_on_Cu(111)_over_that_on_HfO₂": {"r²SCAN+rVV10": ["-3.0 to 0.0", "-5.5 to 0.0", "-7.2 to 0.0"], "rev-vdW-DF2": ["-8.8 to 0.0", "-10.2 to 0.0", "-11.1 to -0.1"], "optB88-vdW": ["-8.1 to 0.0", "-9.6 to 0.0", "-10.6 to 0.0"], "spread": [5.8, 4.7, 3.9]}, "at_250_C": "By r²SCAN+rVV10, on Cu(111) the precursor is taken up by reacting (HfCl₄ → HfCl₃* + Cl*), at about 10^-1 s⁻¹, or at about 10^4 s⁻¹ if that product, which can fall back, is used up at once. On HfO₂ the precursor binds by 2.8 eV and stays, and is assumed to be taken up at every collision, which is an upper limit, as any barrier on its way in is left out. Its calculated uptake is left undecided between the two by all 3 methods."}, "run_times": {"about": "Measured hours of all the calculations that this pair draws on, most of which other records share. A card is a GPU.", "programs": ["dft", "dft", "PET-MAD-S 1.6.0", "simple-dftd3 1.7"], "r²SCAN+rVV10": {"core_hours": 132.64}, "rev-vdW-DF2": {"core_hours": 11.44}, "optB88-vdW": {"core_hours": 11.29}, "HSE06-D3(BJ)": {"core_hours": 5.99, "card_hours": 0.05}, "ωB97M-V": {"core_hours": 18.7, "card_hours": 0.13}, "searches, and other runs": {"core_hours": 61.92, "card_hours": 0.05}}}